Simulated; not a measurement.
{"formula": "TaIrTe4", "space_group": "Cm", "property": "orbital make-up of the electronic states", "method": {"name": "r²SCAN+rVV10, with Löwdin's projections of the states", "program": "our DFT code", "known_error": "In our tests on 61 crystals, our DFT code and VASP agreed within 0.05 eV on a centre and 1 point on a share nine times in ten, but another choice of orbitals often changes a share by 10 to 60% of itself, and typically moves a centre by 0.1 eV, or by 0.3 for an early metal's d and 0.7 for a metal's p."}, "notes": ["Our DFT code projects the states on free atoms' orbitals, made orthogonal by Löwdin's method, and our own script averages over energy, so counts and shares are approximate.", "A shell's centre is the mean energy of the middle 80% of its filled states, over all its element's atoms, and its marks are the means around their 10% and 90% points. Its count includes its share of the bonds, so a formally empty shell has one too.", "Energies are from the Fermi level, and states are counted down to −12 eV, or −17 for Ta 5d, Te 5s and Te 5p. A shell may have gaps between its marks, so its centre is a mean and needn't be a level. Weight in a distant band can pull a mark far out, and the centre too.", "Densities of states are of both spins, and are converged to about 5%, except beside narrow peaks and in dips. Those at the Fermi level are averaged over about 0.1 eV, so beside a steep edge they take in its tail.", "The rest of the states lies in shells that aren't named, such as most elements' outer s, or in no orbital, as between the atoms. Most metals' empty p shells aren't projected on, so their neighbours' counts and shares take in part of that weight.", "These states are calculated without spin–orbit coupling, which would split Ir 5d, Ta 5d and Te 5p."], "caution": "The crystal's structure or ground state is in some doubt; see the notes after the results.", "values": {"filled_shells": {"Ir 5d": {"electrons_per_atom": 8.0, "centre_eV": -3.55, "lower_mark_eV": -5.6, "upper_mark_eV": -1.7}, "Ta 5d": {"electrons_per_atom": 4.0, "centre_eV": -3.12, "lower_mark_eV": null, "upper_mark_eV": -1.1}, "Te 5s": {"electrons_per_atom": 1.8, "centre_eV": -11.78, "lower_mark_eV": -12.9, "upper_mark_eV": -7.4}, "Te 5p": {"electrons_per_atom": 4.1, "centre_eV": -3.52, "lower_mark_eV": -5.9, "upper_mark_eV": -1.2}}, "states_at_the_fermi_level_per_eV_per_atom": 0.071, "mean_states_per_eV_per_atom_in_ranges_from_the_fermi_level": {"−1.5 to 0 eV": 0.41, "−0.3 to 0 eV": 0.088, "0 to 0.3 eV": 0.1, "0 to 1.5 eV": 0.53}, "shares_at_the_fermi_level_percent": {"Te 5p": 57, "Ta 5d": 33, "Ir 5d": 5, "Te 5s": 1, "the rest": 4}, "states_at_the_fermi_level_per_eV_per_atom_of_its_element": {"Ir 5d": 0.021, "Ta 5d": 0.14, "Te 5s": 0.001, "Te 5p": 0.061}}, "structure": {"cell": {"a": 13.897, "b": 3.819, "c": 6.25, "beta": 103.97}, "sites": [["Ir", "2a", 0, 0, 0], ["Ta", "2a", 0.489, 0, 0.6137], ["Te", "2a", 0.0995, 0, 0.4322], ["Te", "2a", 0.3974, 0, 0.1462], ["Te", "2a", 0.6358, 0, 0.971], ["Te", "2a", 0.8486, 0, 0.6346]], "relaxed_in": "r²SCAN+rVV10", "starting_structure": "a calculated one from the Alexandria database"}, "ground_state": {"method": "r²SCAN+rVV10", "program": "our DFT code", "energy_above_hull_meV_per_atom": 9, "magnetic_order": "none"}, "notes_on_the_results": {"notes": ["Part of Ta 5d lies far down, among the s bands, which pull its lower mark down to −8.0 eV, so that isn't given as a value.", "Within 1.5 eV of the Fermi level the density of states, per eV and atom and averaged over about 0.1 eV, is highest (1.12) at the upper end of that range. Within 1.5 eV of the Fermi level it is lowest (0.060) at +0.05 eV.", "The remaining notes are on the crystal's structure and ground state.", "The crystal lies 9 meV per atom above another structure of this formula, one from the Materials Project in space group Pmn2_1."]}, "run_times": {"this_property": ["Our DFT code, r²SCAN+rVV10 single point with density of states (6 atoms, 600 k-points, 3,564-point k-mesh for the density of states): 80 s on 16 vCPUs (AMD EPYC)."]}}